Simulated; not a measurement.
{"formula": "La2YRh4Ge3", "space_group": "P-4m2", "property": "electric field gradients and quadrupole couplings", "method": {"name": "r²SCAN", "program": "dft", "known_error": "In our tests on 74 crystals, 83 quadrupole couplings of various elements lay typically 10% from the measured ones, and within 25% four times in five, though small ones can be far off."}, "notes": ["The gradients are for atoms at rest. Vzz is the tensor's principal value of largest size. A coupling is the size of eQVzz/h, for the isotope's tabulated quadrupole moment Q (Stone, IAEA, INDC(NDS)-0833, 2021). A site's number counts its element's sites in the structure's order."], "caution": "Some of these results are doubtful; see the notes after them.", "structure": {"cell": {"a": 4.217, "c": 11.143}, "sites": [["La", "2g", 0, 0.5, 0.2671], ["Y", "1a", 0, 0, 0], ["Rh", "1c", 0.5, 0.5, 0.5], ["Rh", "1d", 0, 0, 0.5], ["Rh", "2g", 0, 0.5, 0.8413], ["Ge", "1b", 0.5, 0.5, 0], ["Ge", "2g", 0, 0.5, 0.6184]], "relaxed_in": "r²SCAN", "starting_structure": "a calculated one from the Alexandria database"}, "values": {"sites": {"La": {"Vzz_1e21_V_per_m2": 7.02, "asymmetry": 0.63, "Vzz_axis": "along c", "isotope": "139La", "quadrupole_coupling_size_MHz": 35.0, "highest_NQR_line_MHz": 7.18}, "Y": {"Vzz_1e21_V_per_m2": 8.89, "asymmetry": 0.0}, "Rh1": {"Vzz_1e21_V_per_m2": 1.85, "asymmetry": 0.0}, "Rh2": {"Vzz_1e21_V_per_m2": 0.06, "asymmetry": 0.0}, "Rh3": {"Vzz_1e21_V_per_m2": 17.2, "asymmetry": 0.07}, "Ge1": {"Vzz_1e21_V_per_m2": 4.91, "asymmetry": 0.0, "isotope": "73Ge", "quadrupole_coupling_size_MHz": 23.3, "highest_NQR_line_MHz": 3.88}, "Ge2": {"Vzz_1e21_V_per_m2": -4.65, "asymmetry": 0.04, "isotope": "73Ge", "quadrupole_coupling_size_MHz": 22.0, "highest_NQR_line_MHz": 3.67}}}, "ground_state": {"method": "r²SCAN", "program": "dft", "energy_above_hull_meV_per_atom": 35, "magnetic_order": "none"}, "notes_on_the_results": {"notes": ["At Y, Rh1, Rh2, Rh3, Ge1 and Ge2, a coarser mesh of k-points may change the gradient by up to a quarter, or by 0.04 × 10²¹ V/m² where it is small."]}, "run_times": {"this_property": ["r²SCAN single point with electric field gradients, 2 runs (10 atoms): 19 s (968 k-points) and 31 s (1,960 k-points) on 16 vCPUs (AMD EPYC)."]}}